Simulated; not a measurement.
{"formula": "K4V2O5S2", "space_group": "C2/m", "property": "band gap", "method": {"name": "HSE06, without phonons or spin–orbit coupling, but for the values that name the coupling", "program": "dft", "known_error": "In our tests on 25 oxides of early transition metals to which it gave 2 to 4 eV, HSE06 missed the measured gap, mostly an edge of absorption, by 0.4 eV on average, and was usually too wide."}, "notes": ["Coordinates of k are in the reciprocal axes of the conventional cell."], "values": {"band_gap_eV": 2.79, "gap_type": "indirect", "valence_top_at": "zone-boundary point k = (0, 0, 0.5)", "conduction_bottom_at": "zone-boundary point k = (1, 0, 0)", "least_direct_gap_eV": 2.94, "least_direct_gap_at": "zone-boundary point k = (1, 0, 0)", "band_gap_with_spin_orbit_eV": 2.79}, "structure": {"cell": {"a": 12.017, "b": 6.153, "c": 7.562, "beta": 105.25}, "sites": [["K", "2a", 0, 0, 0], ["K", "2c", 0, 0, 0.5], ["K", "4i", 0.2951, 0, 0.3183], ["V", "4i", 0.3841, 0, 0.7928], ["O", "2b", 0, 0.5, 0], ["O", "8j", 0.1049, 0.278, 0.3273], ["S", "4i", 0.2157, 0, 0.8463]], "relaxed_in": "r²SCAN", "starting_structure": "a calculated one, made by putting other elements into a structure from the Materials Project or the Crystallography Open Database and relaxing it with the learned potential PET-OMat"}, "ground_state": {"method": "r²SCAN", "program": "dft", "energy_above_hull_meV_per_atom": 10, "band_gap_eV": 1.98, "magnetic_order": "none"}, "notes_on_the_results": {"notes": ["Spin–orbit coupling doesn't change the gap in r²SCAN on this structure, and so is taken not to change HSE06's."]}, "run_times": {"this_property": ["HSE06 single point with band energies (13 atoms, 36 k-points, bands at 3 k-points): 18 s on 16 vCPUs (Intel Xeon).", "r²SCAN+SOC single point with band energies (13 atoms, 36 k-points, with a search for the band edges over many further k-points): 13 s on 16 vCPUs (Intel Xeon).", "Together these used 8.3 vCPU-minutes.", "Of these, the runs added for a study of the band edges with spin–orbit coupling (methods run: r²SCAN+SOC) used 3.5 vCPU-minutes.", "A calculation may also rest on runs that weren't added for it."]}}